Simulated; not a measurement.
{"material": "amorphous SiO₂/largely crystalline HfO₂ with an oxide layer of 75% Tm and 25% Po", "family": "dipole layers between amorphous silica and largely crystalline hafnia", "design": {"dopant": "Po", "codopant": "Tm", "share": 75}, "added_cations_1e14_per_cm2": {"Po": 1.81, "Tm": 5.44}, "method": "Learned potentials made this structure. NEP89 quenched the two films, and PET-MAD relaxed them, and then, with every mass set to 25 u, melted the middle of the stack at 5000 K, held it at 3200 K for 4.5 ps, cooled it to 1400 K in 9 ps and then to 100 K, and relaxed it. r²SCAN in our DFT code at 500 eV (PAW, Γ point, dipole correction) then relaxed it for up to 12 steps, towards 0.12 eV/Å. Atoms tagged 0 stayed where the potentials put them, and those tagged 2 moved as one body. The undoped stacks' and crystalline oxides' values were calculated beforehand in our DFT code, with the same PAW files. A threshold shift is the vacuum step of a blank, which is the same stack with a layer of HfO₂, less this stack's. The learned potential is poor for open 4f shells, so it melted Lu in place of Tm, and only the DFT relaxation tells the two apart. There Tm is trivalent, with its 4f electrons held in the core, so their levels are left out of the gap.", "check_against_measurements": "This method missed its check: for six elements, differences between mean shifts were 0.32 V off, where 0.25 was allowed and predicting no change gives 0.44. That supports a large change's direction, and not its size. The other quantities are unchecked. No measured shift was compared for Po. No measured shift was compared for Tm.", "limits": "There is no silicon channel, gate metal or fixed charge, and the layer was put at the interface by hand. The potentials have no explicit long-range electrostatics. PET-MAD's energies favour large dipoles more than r²SCAN's do, so it probably exaggerates differences between layers. The slab's free faces can set its gap. The melt's height is fixed by an assumed volume for each oxide, which the added thickness mostly repeats.", "note": "This is one small glass. Its step scatters from glass to glass by 0.6 to 1.2 V, depending on the layer, so only the mean of many is a prediction. A state's shares are as our DFT code divides it among the atoms, and another division would give other shares.", "caution": "Some of these results are doubtful; see the notes after them.", "zero_of_the_shifts": "The blank only adds HfO₂ to HfO₂, which should shift nothing, yet its vacuum step lies 0.26 ± 0.05 V from that of the stack with no layer, for an unknown cause. So the zero of these shifts is unsure by about that much, and those from the blank were mostly more negative than the measured ones.", "threshold_shift_of_all_cells_V": {"mean": -0.529, "standard_error": 0.073, "cells": 125, "mean_from_the_stack_with_no_layer": -0.262}, "r2SCAN": {"vacuum_step_hafnia_less_silica_eV": -2.329, "slab_gap_eV": 2.613, "highest_filled_state_shares": {"Si": 0.03, "O": 0.94, "Hf": 0.0, "Po": 0.0, "Tm": 0.02}, "lowest_empty_state_shares": {"Si": 0.01, "O": 0.44, "Hf": 0.08, "Po": 0.47, "Tm": 0.0}, "threshold_shift_V": 0.551, "largest_force_left_eV_per_angstrom": 0.321, "dopants": {"Po": {"effective_coordination_number": 3.37, "oxygen_bond_angstrom": 2.059, "share_of_its_oxygens_on_Si": 0.43, "share_of_its_oxygens_on_Hf": 0.29}, "Tm": {"effective_coordination_number": 5.1, "oxygen_bond_angstrom": 2.214, "share_of_its_oxygens_on_Si": 0.58, "share_of_its_oxygens_on_Hf": 0.38}}, "Si_O_Si_bridges": 41, "oxygens_on_one_Si": 16, "O_O_bonds": 0}, "structure_from_the_learned_potentials": {"cell_angstrom": [10.5, 10.5, 29.0], "elements": "Si O O Si O O O O O O O O O O Si O O O O Si O Si O Si O O O Si O O Si O Si Si O O O O O Si O O Si Si Si Si Si O O O O O O Si Si O O O Si Si Si Si O O O O O O Si Si O O O O O Hf O O Hf Hf O O O Hf Hf O Hf O Hf O O Hf O O O O O O O O O O Hf Hf O Hf O Hf Hf Hf O O Hf O O O O O O O O Hf O O O O O O Hf O O Hf O Hf Hf O Hf O Hf Hf Hf O O O Po Tm Tm O O O Tm O O O O O Tm Po Tm O Tm O O O O", "tags": "011000001100101101111111010100100110011011101011111001101100001100000110122221121212221222111222221221211121111121112211121121211222111122212122111111111111111111111", "positions_angstrom": [[5.218, 5.362, 7.852], [9.875, 7.183, 12.315], [8.053, 4.567, 9.444], [4.324, 3.213, 5.963], [1.137, 1.319, 5.778], [6.629, 0.207, 5.981], [0.399, 10.289, 7.933], [4.559, 6.758, 7.293], [2.343, 4.412, 9.732], [5.33, 4.602, 18.353], [2.836, 3.386, 5.321], [2.194, 7.564, 6.509], [0.583, 8.353, 10.096], [7.838, 1.337, 8.098], [1.473, 3.124, 9.219], [10.155, 6.024, 9.883], [4.456, 1.588, 6.092], [8.923, 9.606, 9.326], [4.045, 5.01, 11.685], [7.003, 0.605, 13.597], [5.55, 5.446, 9.404], [4.607, 9.644, 9.282], [4.22, 0.137, 10.535], [4.89, 6.726, 16.626], [0.028, 6.51, 5.36], [5.823, 7.099, 17.923], [10.154, 7.907, 7.514], [0.329, 6.979, 10.982], [5.563, 3.87, 5.087], [4.366, 4.037, 7.385], [1.771, 2.061, 11.979], [4.326, 9.26, 6.14], [7.028, 4.199, 5.788], [9.546, 4.853, 8.966], [1.862, 3.693, 12.219], [3.38, 8.829, 8.505], [7.637, 2.713, 5.997], [5.572, 8.503, 9.801], [7.419, 6.756, 10.891], [1.472, 2.885, 6.057], [4.744, 2.465, 11.325], [6.747, 0.324, 10.356], [2.481, 4.878, 11.282], [0.607, 7.782, 6.19], [9.092, 6.14, 13.36], [0.201, 0.11, 6.311], [5.517, 0.98, 11.322], [6.626, 4.316, 11.457], [0.278, 1.66, 12.617], [6.822, 1.781, 12.399], [1.73, 6.306, 11.482], [1.792, 2.91, 7.649], [9.182, 0.542, 6.0], [6.935, 5.398, 10.266], [8.179, 0.6, 9.538], [9.522, 5.233, 7.41], [5.367, 4.147, 13.616], [1.722, 1.941, 10.322], [10.381, 8.952, 8.746], [7.81, 1.194, 6.496], [5.103, 0.162, 6.533], [3.623, 8.076, 7.079], [10.407, 3.528, 9.251], [8.995, 1.553, 10.506], [5.194, 0.178, 8.141], [0.514, 9.245, 5.476], [6.644, 5.122, 7.084], [0.252, 3.848, 5.584], [9.777, 5.136, 5.823], [5.175, 3.866, 12.009], [9.221, 4.647, 12.863], [8.309, 4.967, 5.101], [8.689, 7.649, 17.306], [5.409, 8.435, 22.089], [5.41, 5.716, 21.904], [1.912, 6.971, 23.486], [1.911, 5.717, 21.904], [7.073, 2.905, 16.719], [5.458, 0.424, 19.796], [5.407, 1.715, 23.478], [5.508, 9.757, 18.059], [3.657, 0.422, 23.842], [3.623, 10.145, 20.242], [7.158, 9.553, 22.374], [0.159, 4.308, 22.392], [1.906, 3.19, 22.096], [7.286, 8.64, 18.374], [7.155, 2.863, 23.912], [8.906, 1.716, 23.48], [8.908, 3.194, 22.099], [2.128, 2.102, 18.612], [0.268, 3.256, 18.571], [7.396, 7.141, 19.8], [7.158, 8.117, 23.908], [1.902, 0.467, 21.891], [8.913, 5.722, 21.91], [8.905, 0.468, 21.891], [1.911, 8.438, 22.088], [7.165, 9.698, 20.178], [0.156, 2.862, 23.913], [5.407, 0.465, 21.89], [2.205, 10.116, 17.843], [3.658, 4.305, 22.384], [1.714, 0.367, 19.758], [0.279, 6.97, 19.338], [5.472, 6.041, 19.76], [3.66, 8.119, 23.907], [9.081, 5.957, 19.826], [3.56, 3.495, 18.261], [2.048, 5.987, 19.838], [7.282, 4.602, 20.141], [6.172, 0.967, 14.955], [5.41, 6.969, 23.487], [2.785, 1.194, 12.854], [4.997, 2.079, 18.773], [1.867, 4.749, 18.205], [7.155, 0.421, 23.847], [3.662, 5.674, 23.859], [3.571, 4.463, 20.245], [0.173, 1.765, 19.974], [8.525, 1.422, 14.121], [3.66, 9.554, 22.37], [7.078, 1.702, 20.106], [5.044, 5.358, 15.807], [7.16, 5.674, 23.864], [3.724, 7.03, 19.799], [8.91, 8.44, 22.096], [8.831, 2.497, 18.547], [6.853, 3.159, 18.698], [5.409, 3.19, 22.093], [0.167, 5.675, 23.868], [1.905, 1.715, 23.479], [0.115, 0.172, 15.385], [3.791, 9.228, 17.043], [5.631, 6.374, 13.965], [5.345, 7.81, 15.494], [0.16, 9.556, 22.372], [0.154, 0.421, 23.848], [8.912, 6.972, 23.493], [8.897, 0.749, 19.774], [7.158, 4.308, 22.39], [0.081, 9.799, 20.21], [3.656, 2.863, 23.908], [0.164, 8.118, 23.906], [10.241, 10.201, 13.427], [6.593, 8.537, 11.583], [5.427, 2.899, 15.378], [0.11, 4.547, 20.288], [0.188, 2.474, 16.709], [7.753, 9.691, 13.191], [3.503, 9.728, 13.274], [3.368, 10.17, 15.417], [9.438, 5.053, 17.915], [3.54, 2.74, 16.381], [9.826, 6.354, 14.858], [4.9, 7.741, 12.816], [8.765, 2.702, 12.218], [10.304, 6.61, 16.823], [8.783, 1.477, 16.313], [5.465, 10.445, 12.648], [1.892, 1.199, 16.26], [7.534, 6.587, 13.663], [3.385, 7.265, 17.012], [1.471, 9.17, 13.218], [8.422, 10.377, 17.96]]}, "structure_after_r2SCAN": {"cell_angstrom": [10.5, 10.5, 29.0], "elements": "Si O O Si O O O O O O O O O O Si O O O O Si O Si O Si O O O Si O O Si O Si Si O O O O O Si O O Si Si Si Si Si O O O O O O Si Si O O O Si Si Si Si O O O O O O Si Si O O O O O Hf O O Hf Hf O O O Hf Hf O Hf O Hf O O Hf O O O O O O O O O O Hf Hf O Hf O Hf Hf Hf O O Hf O O O O O O O O Hf O O O O O O Hf O O Hf O Hf Hf O Hf O Hf Hf Hf O O O Po Tm Tm O O O Tm O O O O O Tm Po Tm O Tm O O O O", "tags": "011000001100101101111111010100100110011011101011111001101100001100000110122221121212221222111222221221211121111121112211121121211222111122212122111111111111111111111", "positions_angstrom": [[5.218, 5.362, 7.852], [9.912, 7.262, 12.213], [8.163, 4.458, 9.461], [4.324, 3.213, 5.963], [1.137, 1.319, 5.778], [6.629, 0.207, 5.981], [0.399, 10.289, 7.933], [4.559, 6.758, 7.293], [2.437, 4.488, 9.672], [5.428, 4.38, 18.009], [2.836, 3.386, 5.321], [2.194, 7.564, 6.509], [0.636, 8.406, 10.066], [7.838, 1.337, 8.098], [1.581, 3.167, 9.215], [10.265, 6.05, 9.824], [4.456, 1.588, 6.092], [8.881, 9.508, 9.278], [4.169, 5.071, 11.598], [7.2, 0.583, 13.376], [5.614, 5.405, 9.39], [4.645, 9.598, 9.238], [4.289, 0.005, 10.595], [4.889, 6.554, 16.328], [0.028, 6.51, 5.36], [5.933, 6.884, 17.548], [10.154, 7.907, 7.514], [0.407, 7.023, 10.93], [5.563, 3.87, 5.087], [4.366, 4.037, 7.385], [1.917, 2.167, 11.955], [4.326, 9.26, 6.14], [7.028, 4.199, 5.788], [9.638, 4.852, 8.961], [2.036, 3.791, 12.192], [3.38, 8.829, 8.505], [7.637, 2.713, 5.997], [5.655, 8.46, 9.647], [7.611, 6.766, 10.641], [1.472, 2.885, 6.057], [4.851, 2.463, 11.066], [6.789, 0.291, 10.267], [2.589, 4.968, 11.214], [0.607, 7.782, 6.19], [9.157, 6.153, 13.211], [0.201, 0.11, 6.311], [5.632, 0.988, 11.254], [6.701, 4.425, 11.441], [0.413, 1.803, 12.488], [6.897, 1.825, 12.23], [1.823, 6.378, 11.438], [1.792, 2.91, 7.649], [9.182, 0.542, 6.0], [7.044, 5.39, 10.164], [8.225, 0.53, 9.469], [9.522, 5.233, 7.41], [5.381, 3.982, 13.428], [1.932, 2.003, 10.302], [10.381, 8.952, 8.746], [7.81, 1.194, 6.496], [5.103, 0.162, 6.533], [3.623, 8.076, 7.079], [10.506, 3.544, 9.345], [9.161, 1.351, 10.444], [5.194, 0.178, 8.141], [0.514, 9.245, 5.476], [6.644, 5.122, 7.084], [0.252, 3.848, 5.584], [9.777, 5.136, 5.823], [5.247, 3.835, 11.829], [9.374, 4.702, 12.633], [8.309, 4.967, 5.101], [8.908, 7.344, 17.216], [5.51, 8.155, 21.66], [5.512, 5.436, 21.475], [2.014, 6.69, 23.057], [2.013, 5.437, 21.475], [7.217, 2.868, 16.37], [5.55, 0.192, 19.362], [5.508, 1.435, 23.048], [5.624, 9.558, 17.625], [3.759, 0.142, 23.413], [3.723, 9.887, 19.804], [7.26, 9.273, 21.946], [0.261, 4.028, 21.963], [2.008, 2.91, 21.666], [7.389, 8.414, 17.988], [7.257, 2.582, 23.483], [9.007, 1.435, 23.051], [9.01, 2.913, 21.67], [2.279, 1.934, 18.379], [0.398, 2.992, 18.16], [7.495, 6.906, 19.457], [7.26, 7.837, 23.479], [2.004, 0.187, 21.462], [9.014, 5.441, 21.481], [9.007, 0.188, 21.462], [2.012, 8.157, 21.659], [7.25, 9.441, 19.761], [0.258, 2.582, 23.484], [5.509, 0.184, 21.461], [2.333, 10.026, 17.311], [3.76, 4.025, 21.955], [1.822, 0.111, 19.292], [0.457, 6.736, 19.002], [5.658, 5.828, 19.379], [3.762, 7.839, 23.478], [9.221, 5.753, 19.395], [3.65, 3.263, 17.872], [2.216, 5.723, 19.443], [7.409, 4.37, 19.742], [6.592, 0.803, 14.875], [5.511, 6.689, 23.058], [2.888, 1.288, 12.89], [5.123, 1.849, 18.343], [1.985, 4.549, 17.762], [7.257, 0.14, 23.418], [3.764, 5.394, 23.43], [3.606, 4.155, 19.852], [0.264, 1.486, 19.557], [8.698, 1.448, 13.744], [3.761, 9.273, 21.942], [7.187, 1.442, 19.707], [5.027, 5.21, 15.488], [7.261, 5.394, 23.436], [3.886, 6.755, 19.48], [9.011, 8.16, 21.668], [8.935, 2.247, 18.14], [6.96, 2.939, 18.335], [5.511, 2.909, 21.664], [0.268, 5.394, 23.438], [2.007, 1.435, 23.05], [0.148, -0.055, 14.858], [3.93, 9.094, 16.547], [5.653, 6.266, 13.658], [5.319, 7.674, 15.202], [0.262, 9.275, 21.944], [0.256, 0.14, 23.419], [9.013, 6.692, 23.064], [9.006, 0.498, 19.351], [7.26, 4.027, 21.96], [0.188, 9.531, 19.767], [3.758, 2.583, 23.479], [0.265, 7.838, 23.477], [10.315, 10.218, 12.889], [6.773, 8.51, 11.38], [5.546, 2.7, 15.099], [0.196, 4.293, 19.872], [0.343, 2.194, 16.34], [7.935, 9.681, 12.923], [3.597, 9.64, 12.74], [3.513, 9.97, 14.899], [9.644, 4.82, 17.502], [3.632, 2.498, 16.001], [9.903, 6.311, 14.676], [5.041, 7.714, 12.536], [8.892, 2.771, 11.971], [10.537, 6.411, 16.582], [8.821, 1.293, 15.937], [5.62, 10.499, 12.619], [1.996, 1.009, 15.543], [7.571, 6.534, 13.471], [3.411, 7.137, 16.747], [1.553, 9.235, 12.657], [8.511, 10.134, 17.541]]}, "notes_on_the_results": {"known_limit": "Where our DFT code holds a lanthanide's 4f shell in the core, it uses pslibrary's PAW files with an added f projector. That projector was set by agreement with VASP, so a repeat in VASP isn't wholly independent. "}, "run_times": ["melt and quench of 2 cells with the learned potential PET-MAD, 64 runs (165 atoms): 2,279 to 7,648 s each on 4 vCPUs (AMD EPYC, Intel Xeon).", "r²SCAN relaxation in our DFT code, 127 runs (165 atoms): 363 to 1,879 s each on 16 vCPUs (AMD EPYC, Intel Xeon).", "HSE06 single point in our DFT code, 4 runs (165 atoms): 775 to 1,304 s each on 16 vCPUs (AMD EPYC, Intel Xeon)."]}